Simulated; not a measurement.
{"formula": "Na2TcF6", "space_group": "P-3m1", "property": "refractive index and optical absorption", "method": {"name": "r²SCAN by independent particles, moved to HSE06's gap, without excitons, local fields, phonons or spin–orbit coupling", "program": "dft", "known_error": "We have no test on magnets, and in our tests on 54 other crystals with direct gaps over 1.2 eV, it missed the refractive index measured below the gap by 3% on average."}, "notes": ["In a magnet one shift for all transitions is crude, and those within an ion's own shell, which colour many such crystals, are missing.", "The onsets share the error of HSE06's gap. In our one test on a magnet of a 4d or 5d metal HSE06's gap was about 2 eV wider than the measured one, and in 44 magnetic insulators of 3d metals it missed by 0.7 eV on average.", "The remaining notes are on the crystal's structure and ground state.", "r²SCAN can choose the wrong magnetic order, or give one to a crystal that really has none."], "caution": "Some of these results are doubtful; see the notes after them.", "structure": {"cell": {"a": 5.543, "c": 4.332}, "sites": [["Na", "2d", "1/3", "2/3", 0.3456], ["Tc", "1a", 0, 0, 0], ["F", "6i", 0.1695, 0.8305, 0.7575]], "relaxed_in": "r²SCAN", "starting_structure": "a calculated one from the Materials Project"}, "values": {"refractive_index_at_long_wavelengths": 1.53, "electronic_permittivity": 2.35, "refractive_index_at_589_nm": 1.55, "refractive_index_at_589_nm_by_polarisation": {"across c": 1.56, "along c": 1.52}, "birefringence_at_long_wavelengths": 0.032, "birefringence_at_589_nm": 0.034, "abbe_number": 52, "onset_of_direct_absorption_at_1_per_μm_eV": 4.47, "onset_above_band_gap_eV": 0.11, "onset_of_direct_absorption_at_10_per_μm_eV": 4.55, "direct_absorption_at_589_nm_per_μm": 0, "efficiency_of_an_ideal_solar_cell_0.5_μm_thick_by_direct_absorption_percent": 0.0}, "ground_state": {"method": "r²SCAN", "program": "dft", "energy_above_hull_meV_per_atom": 85, "magnetic_order": "antiferromagnetic"}, "notes_on_the_results": {"notes": ["Every transition is moved up by 1.62 eV, which makes the least direct gap 4.44 eV, as in HSE06. The band gap in HSE06 is 4.36 eV, and without phonons nothing is absorbed between the two.", "The transition across r²SCAN's least direct gap is forbidden or nearly so: its Kane energy 2|p|²/m is under 0.01 eV. No transition at that point up to 3.0 eV higher has a mean Kane energy of 1 eV.", "The polarisations' onsets lie close together: their spread, from where one reaches 1 per μm to where all do, is 0.04 eV.", "Up to 11 eV, the mean ε₂, smoothed, has peaks of 0.32 at 4.6 eV, 2.6 at 7.7 eV and 3.6 at 10.3 eV.", "The order of its spins splits polarisations that the given structure makes alike, so the spread of the onsets is unsure, and the birefringence may owe something to that order.", "The remaining notes are on the crystal's structure and ground state.", "The crystal lies 85 meV per atom above another structure of this formula, one from OQMD in space group P4_2/mnm.", "Without a U, the gap in r²SCAN of a compound with moments on an open d shell can be several times too narrow."]}, "run_times": {"this_property": ["HSE06 single point with band energies (18 atoms, 36 k-points, bands at 5 k-points, spin-polarised): 38 s on 16 vCPUs (AMD EPYC).", "r²SCAN single point with independent-particle optics, 2 runs (18 atoms, 240 k-points, spin-polarised): 31 s (1 k-point for the optics, 38 empty bands) and 64 min (62 empty bands) on 16 vCPUs (AMD EPYC).", "Together these used 17 vCPU-hours."]}}